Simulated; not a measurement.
{"formula": "EuBe2(BO3)2", "space_group": "Fddd", "property": "relaxed structure and formation energy", "method": {"name": "r²SCAN", "program": "dft", "known_error": "On oxides and halides in our tests, it missed measured formation enthalpies by 0.07 eV per atom and volumes by 1% on average. Its competing phases and elements may have used any of our builds. Put on one zero, their energies agreed within 0.13 meV per atom in nine of ten, but about one magnetic run in fifty ended in another state."}, "notes": ["A learned potential took the relaxation's first steps, and DFT finished it. No distortion of lower symmetry was looked for, except any that an order of spins or orbitals brings, so the crystal may be unstable against one.", "The hull is built from a list of measured and predicted phases of these elements, in the same method. Most of those were relaxed by a learned potential and then loosely by DFT, which in a few left the potential's cell as it was.", "A label such as O1 counts that element's sites, in the structure's order.", "Our list of phases has no other structure of this formula, so none was compared.", "r²SCAN can make the volume of a compound of divalent Eu 5% too small.", "r²SCAN can choose the wrong magnetic order, or give one to a crystal that really has none."], "caution": "Some of these results are doubtful; see the notes after them.", "values": {"formation_energy_eV_per_atom": -2.895, "energy_above_hull_meV_per_atom": 39, "cohesive_energy_eV_per_atom": 6.46, "band_gap_eV": 1.52, "gap_is_direct": true, "least_direct_gap_eV": 1.52, "density_g_per_cm3": 4.27, "volume_Å3_per_atom": 10.17, "magnetic_order": "ferromagnetic", "kind_of_order_is_decided_in_this_method": false, "net_moment_μB_per_formula_unit": 7.0, "dimensions_of_bonding": 3, "is_polar": false, "nearest_neighbours_Å": {"B–O": 1.37, "Be–O": 1.6, "Eu–O": 2.7}, "neighbours": {"Eu": "12 O (4 at 2.70, 4 at 2.81 and 4 at 3.23 Å) and 4 Be at 3.25 Å", "Be": "4 O (2 at 1.60 and 2 at 1.64 Å) [BeO₄, with angles of 88, 105, 114 and 122°]", "B": "3 O at 1.37 Å", "O1": "1 B at 1.37 Å, 2 Be at 1.64 Å and 2 Eu at 3.23 Å", "O2": "1 B at 1.37 Å, 1 Be at 1.60 Å and 2 Eu at 2.70 and 2.81 Å"}, "shortest_distances_of_other_pairs_Å": {"Be–Be": 2.37, "Eu–B": 3.23}, "lowest_mixture_of_other_formulas": [{"formula": "EuBeB2O5", "space_group": "P2_1/c", "share_of_atoms": 0.818, "formation_energy_eV_per_atom": -2.924, "structure_is_by_analogy": true}, {"formula": "BeO", "space_group": "P6_3mc", "share_of_atoms": 0.182, "formation_energy_eV_per_atom": -2.978, "structure_is_from": "the Materials Project"}], "energy_above_that_mixture_meV_per_atom": 39}, "structure": {"origin_choice": 2, "cell": {"a": 6.046, "b": 11.485, "c": 12.885}, "sites": [["Eu", "8a", 0.125, 0.125, 0.125], ["Be", "16g", 0.125, 0.125, 0.5332], ["B", "16f", 0.125, 0.4064, 0.125], ["O", "16f", 0.125, 0.5256, 0.125], ["O", "32h", 0.0902, 0.3471, 0.0345]], "relaxed_in": "r²SCAN", "before_relaxation": {"source": "a guess, made by putting other elements into another crystal's structure, and relaxing or resizing it with learned potentials", "space_group": "Fddd", "origin_choice": 2, "cell": {"a": 6.156, "b": 11.428, "c": 12.782}, "sites": [["Eu", "8a", 0.125, 0.125, 0.125], ["Be", "16g", 0.125, 0.125, 0.5334], ["B", "16f", 0.125, 0.4049, 0.125], ["O", "16f", 0.125, 0.5246, 0.125], ["O", "32h", 0.0873, 0.3452, 0.0341]]}}, "notes_on_the_results": {"notes": ["The lowest orders that were compared lie within 1 meV per magnetic atom of each other, so in this method the crystal would order only below about 10 K, if at all, unless other pairs of spins couple more strongly.", "Through its 12 O, Eu shares faces with 4 Be, edges with 6 Eu and 2 B, and corners with 4 Be and 8 B. Through its 4 O, Be shares faces with 2 Eu, an edge with 1 Be, and corners with 2 Eu and 4 B. Through its 3 O, B shares an edge with 1 Eu, and corners with 4 Eu and 4 Be.", "The formation energy is relative to distorted bcc Eu (antiferromagnetic in r²SCAN), hcp Be, α-rhombohedral B and O₂ molecules.", "The relaxed crystal is itself among the listed phases, one built by analogy with a form of BaBe₂B₂O₆.", "The magnetic order is undecided, since the lowest states are too close to rank with confidence.", "The gap depends on the order: in r²SCAN and on the same k-points, another state, with opposed spins and no net moment, has a gap that is 0.15 eV wider.", "The band gap is direct, at Γ. Both edges of the gap belong to the majority spin. r²SCAN puts europium's filled 4f states too high, so the real gap may be much wider than r²SCAN's."]}, "run_times": {"relaxation_and_ground_state": ["The learned potential PET-OMat, first guess at the structure, which DFT may not use (22 atoms): 12 s on 4 vCPUs (AMD EPYC).", "r²SCAN single point, 3 runs (22 atoms, spin-polarised): from 17 s (32 k-points, light settings) to 22 s (45 k-points) on 4 vCPUs (Intel Xeon), summing to 60 s.", "r²SCAN single point, 7 runs (spin-polarised): from 11 s (44 atoms, 16 k-points, light settings) to 58 s (44 atoms, 96 k-points) on 16 vCPUs (Intel Xeon), summing to 2.6 min.", "r²SCAN relaxation (22 atoms, 45 k-points, spin-polarised, 6 steps): 11 s on 16 vCPUs (Intel Xeon).", "r²SCAN single point with band energies, 2 runs (22 atoms, 192 k-points, spin-polarised): 15 s (bands at 11 k-points) and 30 s (bands at 57 k-points) on 16 vCPUs (Intel Xeon).", "Together these used 62 vCPU-minutes."]}}